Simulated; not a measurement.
{"formula": "C13H9MnNO5", "space_group": "Imma", "property": "magnetic ground state among collinear orders", "method": {"name": "r²SCAN+rVV10", "program": "dft", "known_error": "On insulators without a U in our tests, it told rightly whether a magnet has a net moment or is an antiferromagnet in 124 of 135, missed measured ordered moments by 0.4 μB on average, and gave an order to 9 of 22 that really have none. Its competing phases and elements may have used one too. Put on one zero, their energies agreed within 0.13 meV per atom in nine of ten, but about one magnetic run in fifty ended in another state."}, "notes": ["The moments are spins alone, and a site's is that within a sphere whose radius is about 0.4 of its atom's shortest bond.", "Without a U, the gap in r²SCAN+rVV10 of a compound with moments on an open d shell can be several times too narrow."], "caution": "Some of these results are doubtful; see the notes after them.", "values": {"magnetic_order": "antiferromagnetic", "kind_of_order_is_decided_in_this_method": true, "net_moment_μB_per_formula_unit": 0.0, "site_moments_μB": {"Mn": [4.14, -4.14]}, "list_of_orders": [{"order": "spins opposed in all of the Mn–Mn pairs at 3.60 Å, all at 9.20 Å and half at 10.80 Å", "energy_meV_per_magnetic_atom": -8.3}, {"order": "spins opposed in all of the Mn–Mn pairs at 3.60 Å, none at 9.20 Å and none at 10.80 Å", "energy_meV_per_magnetic_atom": -8.3}, {"order": "the ground state's order (spins opposed in all of the Mn–Mn pairs at 3.60 Å, none at 9.20 Å and all at 10.80 Å)", "energy_meV_per_magnetic_atom": -8.3}, {"order": "spins opposed in half of the Mn–Mn pairs at 3.60 Å, none at 9.20 Å and half at 10.80 Å", "energy_meV_per_magnetic_atom": -4.5}, {"order": "parallel spins", "energy_meV_per_magnetic_atom": 0}]}, "structure": {"cell": {"a": 7.184, "b": 19.56, "c": 9.202}, "sites": [["N", "4e", 0, 0.25, 0.5176], ["H", "4e", 0, 0.25, 0.9331], ["H", "8h", 0, 0.1455, 0.5191], ["H", "8h", 0, 0.14, 0.7937], ["H", "16j", 0.2033, 0.0605, 0.455], ["Mn", "4c", 0.25, 0.25, 0.25], ["C", "4e", 0, 0.25, 0.8157], ["C", "8h", 0, 0.0678, 0.0483], ["C", "8h", 0, 0.1413, 0.0957], ["C", "8h", 0, 0.1897, 0.5889], ["C", "8h", 0, 0.1889, 0.7385], ["C", "16j", 0.1677, 0.0335, 0.0242], ["O", "4e", 0, 0.25, 0.3736], ["O", "16j", 0.156, 0.1699, 0.1118]], "relaxed_in": "r²SCAN+rVV10", "starting_structure": "a measured one from the Crystallography Open Database"}, "ground_state": {"method": "r²SCAN+rVV10", "program": "dft", "energy_above_hull_meV_per_atom": 252}, "notes_on_the_results": {"notes": ["By their coarse meshes of k-points, the list's energies can be several meV off.", "Spins are opposed in all of the Mn–Mn pairs at 3.59 Å. The spins form alternating (110) layers, 3.4 Å apart.", "This is the lowest state found from eight collinear starts. The list's distances and energies, per Mn, are from rougher runs with fewer k-points, on the structure relaxed from parallel spins. With the two compared states relaxed and with the full k-points, this state lies 8.5 meV per Mn below parallel spins. The order that is lowest in the list has no final run to set against this one, so the pattern of the opposed spins is in doubt. The list leaves out further states, from −4.5 up."]}}